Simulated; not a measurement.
{"formula": "Fe2TiO4", "space_group": "Imma", "property": "formation and cohesive energy", "units": {"formation energy": "eV per atom", "cohesive energy": "eV per atom"}, "notes": ["These energies are for 0 K, without zero-point motion, and without spin–orbit coupling unless their method names it.", "The starting structure is a guess, made by putting its elements into the structure of NiFe2O4 from the Materials Project, with 14 atoms in the primitive cell.", "The real crystal is a cubic inverse spinel, with Ti and Fe mixed on the octahedral sites. This is an ordered model of it, in Imma, whose a and b axes lie at 45° to the cube's.", "The ground states with a U are in r²SCAN+U (U = 2.5 eV on Fe and 1.4 eV on Ti) and PBE+U (U = 3.5 eV on Fe).", "Each ground state has the lowest of a few collinear magnetic orders, which needn't be the real crystal's.", "A method without structure_from relaxed the crystal itself. Its time sums all of its runs on this crystal, with any search of magnetic orders. A method with structure_from starts from that ground state, whose runs its time leaves out, and so does one with relaxed_again_from, which then relaxes the crystal by its own method. Runs on elements and free atoms, which many crystals share, are mostly left out too. Machines differ, so like runs' times can differ severalfold. K-points are counted before symmetry."], "notes_on_several_methods": [{"methods": ["LDA", "BLYP", "PBE", "PBEsol", "revPBE", "RPBE", "BEEF-vdW", "optB88-vdW", "PBE+D3", "rev-vdW-DF2", "revPBE+D3", "rVV10", "vdW-DF-cx", "vdW-DF2", "vdW-DF3-opt2", "LAK", "r²SCAN"], "note": "The ground state's runs didn't search the filling of the open d or f shell, so a state of lower energy, perhaps with a gap, may have been missed."}], "calculated": {"learned potentials": [{"method": "PET-OMATPES (a learned potential that was trained on r²SCAN), at its own relaxed structure and not DFT's", "program": "UPET 0.3.1; MACE 0.3.16; ASE 3.30", "qualified_as": {"formation energy": "in space group Pnma"}, "values": {"formation energy": -2.135}, "vCPU_hours": 1.2, "longest_run": "The learned potentials MACE-MPA-0, PET-MAD, PET-OMat and PET-OMATPES, relaxation in each (70 atoms): 99 s on 4 vCPUs (Intel Xeon)"}], "the local density approximation": [{"method": "LDA", "program": "our DFT code", "notes": ["Its PAW files were made for PBE, and in tests two programs' LDA formation energies typically differed by 0.01 eV per atom, and by 0.02 in oxides."], "values": {"formation energy": -2.035}, "magnetic_order": "ferrimagnetic, undecided", "vCPU_hours": 8.1, "longest_run": "Our DFT code, LDA relaxation (28 atoms, 150 k-points, spin-polarised, 7 steps): 7.6 min on 16 vCPUs (Intel Xeon)"}], "GGAs": [{"method": "BLYP", "program": "our DFT code", "values": {"formation energy": -1.968}, "magnetic_order": "ferrimagnetic", "vCPU_hours": 6.2, "longest_run": "Our DFT code, BLYP relaxation (28 atoms, 108 k-points, spin-polarised, 7 steps): 9.3 min on 16 vCPUs (Intel Xeon)"}, {"method": "PBE", "program": "VASP 6.6.1", "values": {"formation energy": -1.821}, "magnetic_order": "ferrimagnetic"}, {"method": "PBE", "program": "our DFT code", "values": {"formation energy": -1.819}, "magnetic_order": "ferrimagnetic", "vCPU_hours": 5.2, "longest_run": "Our DFT code, PBE relaxation (28 atoms, 150 k-points, spin-polarised, 7 steps): 4.1 min on 16 vCPUs (Intel Xeon)"}, {"method": "PBEsol", "program": "our DFT code", "values": {"formation energy": -1.859}, "magnetic_order": "ferrimagnetic", "vCPU_hours": 2.6, "longest_run": "Our DFT code, PBEsol relaxation (28 atoms, 150 k-points, spin-polarised, 7 steps): 3.1 min on 16 vCPUs (Intel Xeon)", "notes_on_the_results": {"notes": ["Its formation energy is from hcp Fe (space group P6_3/mmc, antiferromagnetic in PBEsol, unlike the real metal; PBEsol puts this form 37 meV per atom lower than bcc Fe), ω-Ti (space group P6/mmm; PBEsol puts this form 14 meV per atom lower than hcp Ti) and O₂ molecules."]}}, {"method": "PBEsol", "program": "VASP 6.6.1", "values": {"formation energy": -1.866}, "magnetic_order": "ferrimagnetic", "notes_on_the_results": {"notes": ["Its formation energy is from hcp Fe (space group P6_3/mmc, antiferromagnetic in PBEsol, unlike the real metal; PBEsol puts this form 36 meV per atom lower than bcc Fe), ω-Ti (space group P6/mmm; PBEsol puts this form 14 meV per atom lower than hcp Ti) and O₂ molecules."]}}, {"method": "revPBE", "program": "our DFT code", "values": {"formation energy": -1.697}, "magnetic_order": "ferrimagnetic", "vCPU_hours": 4.0, "longest_run": "Our DFT code, revPBE single point (28 atoms, 64 k-points, spin-polarised, light settings): 3.2 min on 4 vCPUs (Intel Xeon)"}, {"method": "RPBE", "program": "our DFT code", "values": {"formation energy": -1.693}, "magnetic_order": "ferrimagnetic", "vCPU_hours": 3.0, "longest_run": "Our DFT code, RPBE relaxation (14 atoms, 245 k-points, spin-polarised, 7 steps): 2.1 min on 16 vCPUs (Intel Xeon)"}], "GGAs with dispersion forces": [{"method": "BEEF-vdW", "program": "VASP 6.6.1", "values": {"formation energy": -1.864}, "magnetic_order": "ferrimagnetic"}, {"method": "optB88-vdW", "program": "VASP 6.6.1", "values": {"formation energy": -2.075}, "magnetic_order": "ferrimagnetic"}, {"method": "PBE+D3", "program": "our DFT code", "caution": "Some of these results are doubtful; see the notes after them.", "values": {"formation energy": -1.86}, "magnetic_order": "ferrimagnetic", "vCPU_hours": 4.2, "longest_run": "Our DFT code, PBE+D3 single point (28 atoms, 64 k-points, spin-polarised, light settings): 4.5 min on 4 vCPUs (Intel Xeon)", "notes_on_the_results": {"notes": ["D3's coefficients change steeply with this crystal's size, which may have given it a false cell, energy, modulus or magnetic order."]}}, {"method": "rev-vdW-DF2", "program": "VASP 6.6.1", "values": {"formation energy": -1.976}, "magnetic_order": "ferrimagnetic"}, {"method": "revPBE+D3", "program": "our DFT code", "caution": "Some of these results are doubtful; see the notes after them.", "values": {"formation energy": -1.784}, "magnetic_order": "ferrimagnetic", "vCPU_hours": 4.9, "longest_run": "Our DFT code, revPBE+D3 relaxation (28 atoms, 150 k-points, spin-polarised, 8 steps): 4.0 min on 16 vCPUs (Intel Xeon)", "notes_on_the_results": {"notes": ["D3's coefficients change steeply with this crystal's size, which may have given it a false cell, energy, modulus or magnetic order."]}}, {"method": "rVV10", "program": "VASP 6.6.1", "values": {"formation energy": -1.998}, "magnetic_order": "ferrimagnetic"}, {"method": "vdW-DF-cx", "program": "VASP 6.6.1", "values": {"formation energy": -1.928}, "magnetic_order": "ferrimagnetic"}, {"method": "vdW-DF2", "program": "VASP 6.6.1", "values": {"formation energy": -2.148}, "magnetic_order": "ferrimagnetic"}, {"method": "vdW-DF3-opt2", "program": "VASP 6.6.1", "values": {"formation energy": -2.006}, "magnetic_order": "ferrimagnetic"}], "meta-GGAs": [{"method": "LAK", "program": "VASP 6.6.1", "values": {"formation energy": -2.236}, "magnetic_order": "ferrimagnetic, undecided", "notes_on_the_results": {"notes": ["Its formation energy is from ferromagnetic bcc Fe (space group Im-3m), ω-Ti (space group P6/mmm, ferrimagnetic in LAK, unlike the real metal; LAK puts this form 16 meV per atom lower than hcp Ti) and O₂ molecules."]}}, {"method": "r²SCAN", "program": "VASP 6.6.1", "values": {"formation energy": -2.169, "cohesive energy": 5.77}, "magnetic_order": "ferrimagnetic, undecided", "notes_on_the_results": {"notes": ["Its formation energy is from ferromagnetic bcc Fe (space group Im-3m), ω-Ti (space group P6/mmm, lower in r²SCAN than its usual form) and O₂ molecules."]}}, {"method": "r²SCAN", "program": "ABINIT 10.8.3", "notes": ["With this program's PAW files, the formation energies of some oxides, nitrides and fluorides lay 0.04 to 0.07 eV per atom from another program's in tests."], "values": {"formation energy": -2.146}, "magnetic_order": "ferrimagnetic, undecided", "notes_on_the_results": {"notes": ["Its formation energy is from ferromagnetic bcc Fe (space group Im-3m), ω-Ti (space group P6/mmm, lower in r²SCAN than its usual form) and O₂ molecules."]}}], "functionals with a Hubbard U": [{"method": "PBE+U", "program": "our DFT code", "is_fitted_to_such_measurements": true, "notes": ["The reference energies of O₂, F₂, Cl₂ and each metal with a U, and most values of U, were fitted to measured formation enthalpies, which may have included this crystal's."], "values": {"formation energy": -2.322}, "magnetic_order": "ferrimagnetic", "vCPU_hours": 5.1, "longest_run": "Our DFT code, PBE+U relaxation (28 atoms, 30 k-points, spin-polarised, 6 steps): 7.4 min on 16 vCPUs (Intel Xeon)"}, {"method": "r²SCAN+U", "program": "our DFT code", "is_fitted_to_such_measurements": true, "notes": ["The reference energies of O₂, F₂, Cl₂ and each metal with a U, and most values of U, were fitted to measured formation enthalpies, which may have included this crystal's."], "values": {"formation energy": -2.249}, "magnetic_order": "ferrimagnetic", "vCPU_hours": 204, "longest_run": "Our DFT code, r²SCAN+U relaxation (28 atoms, 75 k-points, spin-polarised, 26 steps): 2.1 h on 16 vCPUs (AMD EPYC)", "notes_on_the_results": {"notes": ["Its relaxed structure has space group Pnma."]}}], "hybrid functionals": [{"method": "HSE06", "program": "our DFT code", "values": {"formation energy": -2.266}, "magnetic_order": "ferrimagnetic", "vCPU_hours": 156, "longest_run": "Our DFT code, HSE06 relaxation (28 atoms, 54 k-points, spin-polarised, 7 steps): 80 min on 32 vCPUs (AMD EPYC)", "notes_on_the_results": {"notes": ["Its formation energy is from ferromagnetic bcc Fe (space group Im-3m), ω-Ti (space group P6/mmm, ferrimagnetic in the lowest state that our search found in HSE06, unlike the real metal; HSE06 puts this form 38 meV per atom lower than hcp Ti) and O₂ molecules."]}}, {"method": "HSE06+D3", "program": "our DFT code", "caution": "Some of these results are doubtful; see the notes after them.", "values": {"formation energy": -2.285}, "magnetic_order": "ferrimagnetic", "vCPU_hours": 154, "longest_run": "Our DFT code, HSE06+D3 relaxation (28 atoms, 54 k-points, spin-polarised, 7 steps): 74 min on 32 vCPUs (AMD EPYC)", "notes_on_the_results": {"notes": ["Its formation energy is from ferromagnetic bcc Fe (space group Im-3m), ω-Ti (space group P6/mmm, ferrimagnetic in the lowest state that our search found in HSE06+D3, unlike the real metal; HSE06+D3 puts this form 37 meV per atom lower than hcp Ti) and O₂ molecules.", "D3's coefficients change steeply with this crystal's size, which may have given it a false cell, energy, modulus or magnetic order."]}}, {"method": "HSEsol", "program": "our DFT code", "values": {"formation energy": -2.298}, "magnetic_order": "ferrimagnetic", "vCPU_hours": 165, "longest_run": "Our DFT code, HSEsol relaxation (14 atoms, 4×4×4 k-mesh, spin-polarised, 8 steps): 88 min on 16 vCPUs (Intel Xeon)", "notes_on_the_results": {"notes": ["Its formation energy is from ferromagnetic bcc Fe (space group Im-3m), ω-Ti (space group P6/mmm, ferrimagnetic in the lowest state that our search found in HSEsol, unlike the real metal; HSEsol puts this form 27 meV per atom lower than hcp Ti) and O₂ molecules."]}}]}, "without_a_value": [{"methods": ["AM05 in VASP"], "why": "It ran, and gave no value of this that we count. Its report says: Elemental O couldn't be calculated in AM05, so there is no formation energy."}, {"methods": ["optB86b-vdW in VASP"], "why": "It ran, and gave no value of this that we count. Its report says: Elemental Fe couldn't be calculated in optB86b-vdW, so there is no formation energy."}, {"methods": ["SCAN in VASP"], "why": "Our set-up doesn't run it."}, {"methods": ["revTPSS in VASP"], "why": "It gave no result. The electrons did not reach self-consistency."}, {"methods": ["r²SCAN-L in VASP"], "why": "Our set-up doesn't run it."}, {"methods": ["OFR2 in VASP"], "why": "Our set-up doesn't run it."}, {"methods": ["AFQMC on cohesion"], "why": "Our set-up doesn't run it: As it's set up here, AFQMC walks closed shells at one k-point, so it takes only an insulator without moments, and this crystal isn't one."}, {"methods": ["diffusion Monte Carlo on cohesion"], "why": "Our set-up doesn't run it: As it's set up here, diffusion Monte Carlo takes only an insulator without moments, and this crystal isn't one."}, {"methods": ["the RPA on formation and cohesion"], "why": "Our set-up doesn't run it: For the magnetic cell of this crystal, with 28 atoms in 303 Å³, one of the RPA's runs could outlast the 20 hours on 32 vCPUs that a run is given here. The time also goes by a cell's electrons and its symmetry, and is longer for a metal, a magnet or a narrow gap, which take a finer k-mesh here. That goes by its ground state in r²SCAN, and not by the real crystal."}]}